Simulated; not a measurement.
{"formula": "C4H5GdN2O7S", "space_group": "P2_1/c", "property": "electric field gradients and quadrupole couplings", "method": {"name": "r²SCAN+rVV10", "program": "dft", "known_error": "In our tests on 74 crystals, none a known magnet or with a U, 83 quadrupole couplings lay typically 10% from the measured ones, but small ones can be far off, and in four salts with nearly degenerate d orbitals Fe's Mössbauer splittings were mostly 1.6 to 3 times too large."}, "notes": ["The gradients are for atoms at rest. Vzz is the tensor's principal value of largest size. A coupling is the size of eQVzz/h, for the isotope's tabulated quadrupole moment Q (Stone, IAEA, INDC(NDS)-0833, 2021). A site's number counts its element's sites in the structure's order.", "Spin–orbit coupling is left out, which can move the gradients at and beside Gd. In our tests it moved some heavy elements' by next to nothing, and Bi's in Bi₂Se₃ by over half.", "The gradient at Gd is less sure than the known error says: in our tests on three metals, Gd's was 0.4 to 1.6 times the measured one.", "The gradients are those of the magnetic state, whose order, uneven filling of the orbitals or slight distortion can give a site a gradient or an asymmetry that the structure's symmetry forbids. Where it makes a site's atoms differ, the largest is given. An NQR line leaves out the hyperfine field of that order, which would split it.", "Our tests had no ²H, and no ¹⁴N in a molecule. Where water or a CH₃, NH₃ or NH₄ group turns, a measured coupling is an average, and can be far smaller.", "The remaining notes are on the crystal's structure and ground state.", "The gap in r²SCAN+rVV10 is typically 20 to 30% too narrow, by our tests.", "r²SCAN+rVV10 can choose the wrong magnetic order, or give one to a crystal that really has none."], "caution": "Some of these results are doubtful; see the notes after them.", "values": {"sites": {"Gd": {"Vzz_1e21_V_per_m2": 7.74, "asymmetry": 0.71, "isotope": "155Gd", "quadrupole_coupling_size_MHz": 238, "highest_NQR_line_MHz": 128}, "C1": {"Vzz_1e21_V_per_m2": 3.66, "asymmetry": 0.4}, "C2": {"Vzz_1e21_V_per_m2": -1.37, "asymmetry": 0.44}, "C3": {"Vzz_1e21_V_per_m2": -2.66, "asymmetry": 0.01}, "C4": {"Vzz_1e21_V_per_m2": -2.31, "asymmetry": 0.13}, "O1": {"Vzz_1e21_V_per_m2": -13.5, "asymmetry": 0.75, "isotope": "17O", "quadrupole_coupling_size_MHz": 8.38, "highest_NQR_line_MHz": 2.31}, "O2": {"Vzz_1e21_V_per_m2": 13.4, "asymmetry": 0.22, "isotope": "17O", "quadrupole_coupling_size_MHz": 8.32, "highest_NQR_line_MHz": 2.47}, "O3": {"Vzz_1e21_V_per_m2": 13.5, "asymmetry": 0.1, "isotope": "17O", "quadrupole_coupling_size_MHz": 8.34, "highest_NQR_line_MHz": 2.5}, "O4": {"Vzz_1e21_V_per_m2": -11.3, "asymmetry": 0.86, "isotope": "17O", "quadrupole_coupling_size_MHz": 6.99, "highest_NQR_line_MHz": 1.89}, "O5": {"Vzz_1e21_V_per_m2": 13.0, "asymmetry": 0.17, "isotope": "17O", "quadrupole_coupling_size_MHz": 8.03, "highest_NQR_line_MHz": 2.39}, "O6": {"Vzz_1e21_V_per_m2": 13.0, "asymmetry": 0.14, "isotope": "17O", "quadrupole_coupling_size_MHz": 8.07, "highest_NQR_line_MHz": 2.41}, "O7": {"Vzz_1e21_V_per_m2": -12.5, "asymmetry": 0.72, "isotope": "17O", "quadrupole_coupling_size_MHz": 7.75, "highest_NQR_line_MHz": 2.15}, "N1": {"Vzz_1e21_V_per_m2": -6.38, "asymmetry": 0.2, "Vzz_axis": "at 51° to its shortest bond (to C)", "isotope": "14N", "quadrupole_coupling_size_MHz": 3.15, "highest_NQR_line_MHz": 2.53}, "N2": {"Vzz_1e21_V_per_m2": -3.82, "asymmetry": 0.35, "Vzz_axis": "at 89° to the line to its nearest atom, an H", "isotope": "14N", "quadrupole_coupling_size_MHz": 1.89, "highest_NQR_line_MHz": 1.58}, "H1": {"Vzz_1e21_V_per_m2": 3.35, "asymmetry": 0.14, "isotope": "2H", "quadrupole_coupling_size_MHz": 0.231, "highest_NQR_line_MHz": 0.182}, "H2": {"Vzz_1e21_V_per_m2": 3.62, "asymmetry": 0.13, "isotope": "2H", "quadrupole_coupling_size_MHz": 0.25, "highest_NQR_line_MHz": 0.196}, "H3": {"Vzz_1e21_V_per_m2": 3.47, "asymmetry": 0.09, "isotope": "2H", "quadrupole_coupling_size_MHz": 0.24, "highest_NQR_line_MHz": 0.185}, "H4": {"Vzz_1e21_V_per_m2": 2.94, "asymmetry": 0.09, "isotope": "2H", "quadrupole_coupling_size_MHz": 0.203, "highest_NQR_line_MHz": 0.157}, "H5": {"Vzz_1e21_V_per_m2": 3.04, "asymmetry": 0.06, "isotope": "2H", "quadrupole_coupling_size_MHz": 0.21, "highest_NQR_line_MHz": 0.161}, "S": {"Vzz_1e21_V_per_m2": 2.06, "asymmetry": 0.92, "isotope": "33S", "quadrupole_coupling_size_MHz": 3.45, "highest_NQR_line_MHz": 1.95}}}, "structure": {"cell": {"a": 11.104, "b": 6.478, "c": 12.109, "beta": 107.8}, "sites": [["Gd", "4e", 0.1615, 0.1366, 0.1065], ["C", "4e", 0.2767, 0.2236, 0.8917], ["C", "4e", 0.391, 0.2341, 0.9918], ["C", "4e", 0.4838, 0.7375, 0.9986], ["C", "4e", 0.4927, 0.2277, 0.1745], ["O", "4e", 0.0415, 0.0196, 0.226], ["O", "4e", 0.0514, 0.6807, 0.5104], ["O", "4e", 0.1331, 0.0075, 0.6007], ["O", "4e", 0.178, 0.1562, 0.9121], ["O", "4e", 0.1978, 0.6203, 0.9394], ["O", "4e", 0.2638, 0.7001, 0.6256], ["O", "4e", 0.2824, 0.2194, 0.2942], ["N", "4e", 0.3782, 0.2124, 0.1007], ["N", "4e", 0.4215, 0.7435, 0.8828], ["H", "4e", 0.0365, 0.0593, 0.8085], ["H", "4e", 0.0807, 0.5273, 0.8055], ["H", "4e", 0.327, 0.7236, 0.8474], ["H", "4e", 0.433, 0.7177, 0.0605], ["H", "4e", 0.4826, 0.7203, 0.2328], ["S", "4e", 0.1632, 0.6758, 0.0423]], "relaxed_in": "r²SCAN+rVV10", "starting_structure": "a measured one from the Crystallography Open Database"}, "ground_state": {"method": "r²SCAN+rVV10", "program": "dft", "energy_above_hull_meV_per_atom": 96, "magnetic_order": "ferromagnetic", "kind_of_order_is_decided_in_this_method": false}, "notes_on_the_results": {"notes": ["By Löwdin's projections, N1's p orbital along the axis of Vzz holds 1.51 electrons, and the two across it 1.21 each on average; N2's p orbital along the axis of Vzz holds 1.47 electrons, and the two across it 1.25 each on average. These counts move charge from anions to cations, so they compare only between sites with like neighbours, and to about 0.03 electron. In our tests such counts followed large changes of a gradient, but not always those of about 10%.", "Where the asymmetry is near 1, Vzz's sign and axis say little.", "The remaining notes are on the crystal's structure and ground state.", "The magnetic order is undecided, since the lowest states are too close to rank with confidence."]}, "run_times": {"this_property": ["r²SCAN+rVV10 single point with electric field gradients (80 atoms, 50 k-points, spin-polarised): 3.5 min on 16 vCPUs (AMD EPYC).", "r²SCAN+rVV10 single point (80 atoms, 50 k-points, spin-polarised): 4.0 min on 16 vCPUs (AMD EPYC).", "Together these used 2.0 vCPU-hours."]}}